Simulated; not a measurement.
{"formula": "Rb4Y3InO8", "space_group": "R-3m", "property": "relaxed structure and formation energy", "method": {"name": "r²SCAN", "program": "dft", "known_error": "On oxides and halides in our tests, it missed measured formation enthalpies by 0.07 eV per atom and volumes by 1% on average. Its competing phases and elements may have used any of our builds. Put on one zero, their energies agreed within 0.13 meV per atom in nine of ten, but about one magnetic run in fifty ended in another state."}, "notes": ["A learned potential took the relaxation's first steps, and DFT finished it. No distortion of lower symmetry was looked for, except any that an order of spins or orbitals brings, so the crystal may be unstable against one.", "The hull is built from a list of measured and predicted phases of these elements, in the same method. Most of those were relaxed by a learned potential and then loosely by DFT, which in a few left the potential's cell as it was.", "In our tests the cohesive energies of 22 transition metals missed by 0.4 eV per atom on average, and a compound carries its elements' errors in proportion.", "A label such as Rb1 counts that element's sites, in the structure's order.", "The formation energy is relative to bcc Rb, hcp Y (ferromagnetic in r²SCAN, unlike the real metal; the moments lower that metal by about 40 meV per Y atom), tetragonal In and O₂ molecules.", "Our list of phases has no other structure of this formula, so none was compared.", "The gap in r²SCAN is typically 20 to 30% too narrow, by our tests."], "caution": "Some of these results are doubtful; see the notes after them.", "structure": {"cell": {"a": 6.893, "c": 19.489}, "sites": [["Rb", "3a", 0, 0, 0], ["Rb", "9e", 0.5, 0, 0], ["Y", "9d", 0.5, 0, 0.5], ["In", "3b", 0, 0, 0.5], ["O", "6c", 0, 0, 0.225], ["O", "18h", 0.1644, 0.8356, 0.5591]], "relaxed_in": "r²SCAN", "before_relaxation": {"source": "a calculated one from the Alexandria database", "space_group": "R-3m", "cell": {"a": 6.979, "c": 19.663}, "sites": [["Rb", "3a", 0, 0, 0], ["Rb", "9e", 0.5, 0, 0], ["Y", "9d", 0.5, 0, 0.5], ["In", "3b", 0, 0, 0.5], ["O", "6c", 0, 0, 0.225], ["O", "18h", 0.1653, 0.8347, 0.5593]]}}, "values": {"formation_energy_eV_per_atom": -2.629, "energy_above_hull_meV_per_atom": 23, "cohesive_energy_eV_per_atom": 5.16, "band_gap_eV": 3.47, "density_g_per_cm3": 5.29, "volume_Å3_per_atom": 16.71, "magnetic_order": "none", "dimensions_of_bonding": 3, "is_polar": false, "nearest_neighbours_Å": {"In–O": 2.28, "Y–O": 2.29, "Rb–O": 2.88}, "neighbours": {"Rb1": "6 O at 2.91 Å", "Rb2": "6 O (4 at 2.88 and 2 at 2.90 Å)", "Y": "6 O (2 at 2.29 and 4 at 2.31 Å) [YO₆ octahedron, angles 82 to 98°]", "In": "6 O at 2.28 Å [InO₆ octahedron, angles 83 to 97°]", "O1": "3 Y at 2.29 Å and 3 Rb at 2.90 Å", "O2": "1 In at 2.28 Å, 2 Y at 2.31 Å and 3 Rb (2 at 2.88 and 1 at 2.91 Å)"}, "shortest_distances_of_other_pairs_Å": {"Rb–Rb": 3.45, "Y–Y": 3.45, "Y–In": 3.45, "Rb–Y": 3.81, "Rb–In": 3.81}, "lowest_mixture_of_other_formulas": [{"formula": "RbYO2", "space_group": "P6_3/mmc", "share_of_atoms": 0.75, "formation_energy_eV_per_atom": -2.957, "structure_is_by_analogy": true}, {"formula": "RbInO2", "space_group": "R-3m", "share_of_atoms": 0.25, "formation_energy_eV_per_atom": -1.737, "structure_is_by_analogy": true}], "energy_above_that_mixture_meV_per_atom": 23}, "notes_on_the_results": {"notes": ["Through its 6 O, Y shares edges with 4 Y and 2 In. Through its 6 O, In shares edges with 6 Y. That count leaves out Rb.", "No moments survive from a start with parallel spins.", "Whether the band gap is direct is left open, since the calculated cell is nearly 4 copies of a smaller one, whose bands it folds together."]}, "run_times": {"relaxation_and_ground_state": ["The learned potential PET-MAD, first guess at the structure, which DFT may not use (16 atoms): 11 s on 4 vCPUs (Intel Xeon).", "r²SCAN single point, 2 runs (16 atoms): 14 s (50 k-points, spin-polarised) and 18 s (196 k-points) on 4 vCPUs (Intel Xeon).", "r²SCAN relaxation (16 atoms, 50 k-points, 5 steps): 16 s on 4 vCPUs (Intel Xeon).", "r²SCAN single point with band energies, 2 runs (16 atoms, 50 k-points): 10 s (bands at 13 k-points) and 16 s (bands at 33 k-points) on 4 vCPUs (Intel Xeon).", "Together these used 5.7 vCPU-minutes."]}}